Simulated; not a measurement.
{"formula": "Na6OSe2", "space_group": "P-3m1", "property": "infrared spectrum", "method": {"name": "r²SCAN, from the harmonic vibrations at Γ and the Born charges", "program": "dft", "known_error": "In our tests of r²SCAN on 200 measured infrared and Raman lines of 41 crystals, half of the frequencies were within 1.6% and nine in ten within 7%, soft ones worst, but no intensity was compared with a measurement."}, "notes": ["By symmetry, the optical modes are 3A1g + 4Eg, seen in Raman spectra alone; 3A2u + 4Eu, seen in infrared spectra alone; and A1u + A2g, seen in neither.", "The lines are at their harmonic, transverse frequencies, and a negative one is imaginary. Stability away from Γ wasn't calculated. Only some are described one by one, mostly the strongest. Intensities are areas, averaged over directions and for a mole of the formula as it's written. A relative one has the largest as 100, and is null where symmetry forbids the line. Brackets give the direction of the field that is absorbed. Only the main shares of the kinetic energy are given. A line with no motion named may still stretch bonds.", "The remaining notes are on the crystal's structure and ground state.", "The gap in r²SCAN is typically 20 to 30% too narrow, by our tests."], "caution": "Some of these results are doubtful; see the notes after them.", "structure": {"cell": {"a": 6.581, "c": 4.787}, "sites": [["Na", "6i", 0.1727, 0.8273, 0.2268], ["O", "1a", 0, 0, 0], ["Se", "2d", "1/3", "2/3", 0.7261]], "relaxed_in": "r²SCAN", "starting_structure": "a calculated one from the Alexandria database"}, "values": {"infrared_active_lines": 7, "strongest_line_cm-1": null, "as_calculated_for_the_unstable_structure": {"strongest_line_cm-1": 401, "its_intensity_km_per_mol": 748, "total_intensity_km_per_mol": 1978, "highest_polar_longitudinal_frequency_cm-1": 439, "lines": [{"frequency_cm-1": -60, "symmetry": "A2g", "relative_intensity": null, "raman_active": false, "kinetic_energy": "Na 100%"}, {"frequency_cm-1": 83, "symmetry": "Eu (⊥ c)", "relative_intensity": 78, "raman_active": false, "kinetic_energy": "Na 59%, Se 40%"}, {"frequency_cm-1": 140, "symmetry": "A2u (∥ c)", "relative_intensity": 23, "raman_active": false, "kinetic_energy": "Se 49%, Na 41%"}, {"frequency_cm-1": 165, "symmetry": "Eu (⊥ c)", "relative_intensity": 2, "raman_active": false, "kinetic_energy": "Na 94%"}, {"frequency_cm-1": 193, "symmetry": "A2u (∥ c)", "relative_intensity": 22, "raman_active": false, "kinetic_energy": "Na 70%, O 29%"}, {"frequency_cm-1": 208, "symmetry": "Eu (⊥ c)", "relative_intensity": 5, "raman_active": false, "kinetic_energy": "Na 85%"}, {"frequency_cm-1": 327, "symmetry": "A2u (∥ c)", "relative_intensity": 34, "raman_active": false, "kinetic_energy": "O 56%, Na 44%", "motion": "stretches Na–O"}, {"frequency_cm-1": 401, "symmetry": "Eu (⊥ c)", "relative_intensity": 100, "raman_active": false, "kinetic_energy": "O 83%, Na 17%", "motion": "stretches Na–O"}], "all_absorbing_lines_cm-1": [83, 140, 165, 193, 208, 327, 401], "their_relative_intensities": [78, 23, 2, 22, 5, 34, 100]}}, "ground_state": {"method": "r²SCAN", "program": "dft", "energy_above_hull_meV_per_atom": 47, "magnetic_order": "none"}, "notes_on_the_results": {"notes": ["No line or strength counts as a value, since the structure is unstable.", "The Born charges, as means over directions and each element's atoms, are 1.03 for Na, −2.13 for O and −2.03 for Se.", "An imaginary frequency means that in r²SCAN the crystal would distort along that vibration. Moving the atoms along the vibration at 60i cm⁻¹ would lower the space group to P-3."]}, "run_times": {"this_property": ["r²SCAN DFPT Γ-point phonons, permittivity and Born charges with their ground state (9 atoms, 96 k-points, 96-point k-mesh for the field's response in a reduced basis): 2.2 min on 16 vCPUs (Intel Xeon)."]}}